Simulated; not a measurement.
{"formula": "Cd3SeS2", "space_group": "Fdd2", "property": "point defect", "of": {"defect": "Li on Cd's site", "site": ["Cd", "16b", 0.0073, 0.4174, 0.5066]}, "method": {"name": "DD-RSH-CAM supercell at one k-point, with the atoms held where r²SCAN+rVV10 left them after a search in PBEsol, and corrected for its size", "program": "VASP 6.6.1, with our DFT code for the band gap and the permittivities, and pydefect 0.10.1 for the correction", "known_error": "Four deep acceptors' levels were 0.4 to 1.2 eV deeper than measured."}, "notes": ["This Li has no valence electron left to give once the defect's charge is −1, so at +1 the further holes are on the host's atoms. Only the nearest neighbours are listed, so longer bonds may be left out.", "The remaining notes are on the crystal's structure and ground state.", "The gap in r²SCAN+rVV10 is typically 20 to 30% too narrow, by our tests."], "caution": "Some of these results are doubtful; see the notes after them.", "structure": {"cell": {"a": 8.391, "b": 25.18, "c": 11.857}, "sites": [["Cd", "16b", 0.0003, 0.2462, 0], ["Cd", "16b", 0.007, 0.0815, 0.5045], ["Cd", "16b", 0.0073, 0.4174, 0.5066], ["Se", "16b", 0.0007, 0.3317, 0.1283], ["S", "8a", 0, 0, 0.1292], ["S", "8a", 0, 0, 0.6293], ["S", "16b", 0.0004, 0.1656, 0.1284]], "relaxed_in": "r²SCAN+rVV10", "starting_structure": "a calculated one from the Alexandria database"}, "values": {"host_band_gap_eV": 2.43, "stable_charges": [1, -1], "further_charges_may_be_stable": true, "transition_levels": [{"charges": "+1/-1", "above_valence_band_eV": 0.59, "below_conduction_band_eV": 1.84}]}, "ground_state": {"method": "r²SCAN+rVV10", "program": "our DFT code", "energy_above_hull_meV_per_atom": 5, "magnetic_order": "none"}, "notes_on_the_results": {"notes": ["Charges from +1 to −1 were calculated, in a supercell of 72 atoms whose images lie 11.9 Å apart. There, at one mean-value k-point, away from Γ, VASP relaxed twelve defect structures with PBEsol, and then, with r²SCAN+rVV10, the best at each charge that the defect held. A relaxation stops, often at its first step in the second functional, once it is predicted to gain under 4 meV more in the first or 8 meV in the second, and that gain is counted. One that runs out of steps may have up to 50 meV left. The size correction (after Kumagai and Oba) uses a static permittivity of 9.3. Of three sites it is on the one that is lowest at a charge of −1, by 0.00 and 0.03 eV in PBEsol. Its other charges were started only there, and on another site its levels may differ.", "VASP then ran DD-RSH-CAM on three of the defect's structures and on the perfect cell, with the atoms held. Those are the states that were stable in r²SCAN or might become so, and the hybrid hasn't tested any other charge. The valence-band top is the perfect cell's highest level, moved by r²SCAN's step from its k-point to the true top, and the gap of 2.4 eV is DD-RSH-CAM's by our DFT code. DD-RSH-CAM's share of exact exchange falls from 100% at short range to 17% at long range, which is the inverse of the crystal's electronic permittivity, and is half way between at 0.4 Å.", "As the Fermi level rises through the gap, the defect's charge goes from +1 to −1. (+1/−1) lies 0.59 eV above the valence-band top and 1.84 eV below the conduction-band bottom. It takes more than one electron at once (negative U), and there the charge 0 lies 0.24 eV higher.", "Counting from the valence-band top, the study from r²SCAN+rVV10's energies, in HSE06's gap of 1.9 eV, has (0/−1) at 0.28 eV. That puts (0/−1) 1.62 eV below HSE06's conduction-band bottom. That study's energy at a charge of 0 isn't plain r²SCAN's, whose self-interaction tends to spread a carrier. The trapped hole's energy is taken from its orbital, as calculated in the same structure without that carrier.", "At a charge of −1, it has 3 S at 2.45 Å and 1 Se at 2.55 Å, where Cd had 3 S at 2.54 Å and 1 Se at 2.64 Å. At a charge of +1, it has 3 S at 2.31 to 2.43 Å and 1 Se at 2.42 Å, where Cd had 3 S at 2.54 Å and 1 Se at 2.64 Å, and lies 0.4 Å off the site, and 2 S atoms have moved 1.1 Å off their sites, and two S have formed a bond of 2.12 Å.", "No starting structure put a second hole into the first one's distortion, so a state with two may lie lower than any here, which would deepen its level or add one."]}, "run_times": {"this_property": ["Our DFT code, r²SCAN DFPT permittivity and Born charges with their ground state (24 atoms, 48 k-points, 160-point k-mesh for the density and further k-points of its own for the field's response): 4.7 min on 16 vCPUs (AMD EPYC).", "Our DFT code, RPA@r²SCAN dielectric matrix at one q-point with its ground state (24 atoms, 2 k-points, 2,613 empty bands, 100 eV screening cutoff): 3.7 min on 16 vCPUs (AMD EPYC).", "Our DFT code, DD-RSH-CAM single point (24 atoms, 32 k-points): 7.3 min on 32 vCPUs (AMD EPYC).", "Our DFT code, r²SCAN single point (24 atoms, 25 k-points): 76 s on 4 vCPUs (AMD EPYC).", "Our DFT code, r²SCAN single point (24 atoms, 75 k-points): 25 s on 16 vCPUs (AMD EPYC).", "Our DFT code, r²SCAN single point with band energies (24 atoms, 25 k-points, bands at 33 k-points): 31 s on 16 vCPUs (AMD EPYC).", "Our DFT code, r²SCAN single point with band energies (24 atoms, 25 k-points, bands at 4 k-points): 43 s on 4 vCPUs (AMD EPYC).", "Our DFT code, HSE06 single point (24 atoms, 32 k-points): 5.1 min on 32 vCPUs (AMD EPYC).", "Our DFT code, r²SCAN single point with band energies (24 atoms, 32 k-points, bands at 4 k-points): 32 s on 4 vCPUs (AMD EPYC).", "Our DFT code, r²SCAN DFPT Γ-point phonons, permittivity and Born charges with their ground state (24 atoms, 48 k-points, 160-point k-mesh for the density and further k-points of its own for the field's response): 8.0 min on 16 vCPUs (AMD EPYC).", "pydefect, finite-size charge corrections, 17 runs: 2 to 4 s each on 4 vCPUs, summing to 39 s.", "Its runs, timed or not, include those on the perfect crystal, and the semilocal search for the defect's structures."]}}